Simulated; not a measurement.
{"formula": "Co3As", "space_group": "Cmcm", "property": "electric field gradients and quadrupole couplings", "method": {"name": "r²SCAN", "program": "dft", "known_error": "In our tests on 74 crystals, none a known magnet or with a U, 83 quadrupole couplings lay typically 10% from the measured ones, but small ones can be far off, and in four salts with nearly degenerate d orbitals Fe's Mössbauer splittings were mostly 1.6 to 3 times too large."}, "notes": ["The gradients are for atoms at rest. Vzz is the tensor's principal value of largest size. A coupling is the size of eQVzz/h, for the isotope's tabulated quadrupole moment Q (Stone, IAEA, INDC(NDS)-0833, 2021). A site's number counts its element's sites in the structure's order.", "The gradients are those of the magnetic state, whose order, uneven filling of the orbitals or slight distortion can give a site a gradient or an asymmetry that the structure's symmetry forbids. Where it makes a site's atoms differ, the largest is given. An NQR line leaves out the hyperfine field of that order, which would split it.", "The remaining notes are on the crystal's structure and ground state.", "r²SCAN puts the magnetic metals Cr, Fe and Co too low in energy beside many of their compounds, so one that has been made can seem unstable, most of all where that element is among its competing phases.", "r²SCAN can give a metal moments that are too large, or that the real one lacks, and can choose the wrong order."], "caution": "Some of these results are doubtful; see the notes after them.", "values": {"sites": {"Co1": {"Vzz_1e21_V_per_m2": -0.64, "asymmetry": 0.34, "isotope": "59Co", "quadrupole_coupling_size_MHz": 6.46, "highest_NQR_line_MHz": 1.37}, "Co2": {"Vzz_1e21_V_per_m2": 2.18, "asymmetry": 0.42, "isotope": "59Co", "quadrupole_coupling_size_MHz": 22.1, "highest_NQR_line_MHz": 4.66}, "Co3": {"Vzz_1e21_V_per_m2": -0.43, "asymmetry": 0.16, "isotope": "59Co", "quadrupole_coupling_size_MHz": 4.38, "highest_NQR_line_MHz": 0.937}, "As": {"Vzz_1e21_V_per_m2": -4.31, "asymmetry": 0.16, "Vzz_axis": "along b (towards a neighbouring Co)", "isotope": "75As", "quadrupole_coupling_size_MHz": 32.4, "highest_NQR_line_MHz": 16.3}}}, "structure": {"cell": {"a": 3.562, "b": 15.237, "c": 3.547}, "sites": [["Co", "4c", 0, 0.0544, 0.25], ["Co", "4c", 0, 0.4467, 0.25], ["Co", "4c", 0, 0.6852, 0.25], ["As", "4c", 0, 0.8378, 0.25]], "relaxed_in": "r²SCAN", "starting_structure": "a guess, made by putting other elements into another crystal's structure, and relaxing or resizing it with learned potentials"}, "ground_state": {"method": "r²SCAN", "program": "dft", "energy_above_hull_meV_per_atom": 137, "magnetic_order": "ferromagnetic"}, "notes_on_the_results": {"notes": ["By Löwdin's projections, As's p orbital along the axis of Vzz holds 1.34 electrons, and the two across it 1.30 each on average. These counts move charge from anions to cations, so they compare only between sites with like neighbours, and to about 0.03 electron. In our tests an imbalance of under 0.2 electron followed the gradient poorly.", "At Co1, Co2 and Co3, a coarser mesh of k-points may change the gradient by up to a quarter, or by 0.04 × 10²¹ V/m² where it is small."]}, "run_times": {"this_property": ["r²SCAN single point with electric field gradients, 2 runs (8 atoms, spin-polarised): 94 s (4,096 k-points) and 1.7 min (1,872 k-points) on 16 vCPUs.", "r²SCAN single point (8 atoms, 896 k-points, spin-polarised): 37 s on 16 vCPUs (AMD EPYC).", "Together these used 62 vCPU-minutes."]}}